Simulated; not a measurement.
{"formula": "YAu", "space_group": "Pm-3m", "property": "Bader charges", "method": {"name": "r²SCAN, with Bader's analysis of the density", "program": "our DFT code", "known_error": "In our tests on over 100 crystals, our DFT code's and VASP's mean charges of an element differed by 0.01 e in the median, and by about 0.3 e at most, in perchlorates, where our DFT code's match a calculation with all the electrons."}, "notes": ["A Bader charge is not an oxidation state: in a salt it's usually smaller, and in an alloy it also counts how the atoms share the space.", "Our own script averages the atoms' charges, and gives any maximum of the density on a bond between two like atoms of a non-metal or metalloid to those atoms.", "Electrons between the atoms, as in an electride, count as an atom's unless the density has a maximum there.", "The values leave out spin–orbit coupling.", "The remaining notes are on the crystal's structure and ground state.", "A real form can lie above another if it is made at high pressure or temperature. DFT can also misrank two forms, as r²SCAN puts rutile above anatase, and hcp Co above bcc."], "values": {"mean_charges_e": {"Y": 1.74, "Au": -1.74}, "mean_basin_volumes_Å3": {"Y": 15.6, "Au": 30.5}}, "structure": {"cell": {"a": 3.585}, "sites": [["Y", "1a", 0, 0, 0], ["Au", "1b", 0.5, 0.5, 0.5]], "relaxed_in": "r²SCAN", "starting_structure": "a measured one from the Crystallography Open Database"}, "ground_state": {"method": "r²SCAN", "program": "our DFT code", "energy_above_hull_meV_per_atom": 41, "magnetic_order": "none"}, "notes_on_the_results": {"notes": ["The remaining notes are on the crystal's structure and ground state.", "The crystal lies 41 meV per atom above another structure of this formula, one from the Materials Project in space group Cmcm."]}, "run_times": {"this_property": ["Our DFT code, r²SCAN single point with Bader charges (2 atoms, 4,394 k-points): 4 s on 4 vCPUs (AMD EPYC)."]}}